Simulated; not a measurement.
{"formula": "V2W5Cr", "space_group": "Pbam", "property": "relaxed structure and formation energy", "method": {"name": "r²SCAN", "program": "dft", "known_error": "On magnetic metals in our tests, it missed measured formation enthalpies by 0.08 eV per atom and volumes by 2% on average. Its competing phases and elements may have used any of our builds. Put on one zero, their energies agreed within 0.13 meV per atom in nine of ten, but about one magnetic run in fifty ended in another state."}, "notes": ["A learned potential took the relaxation's first steps, and DFT finished it. No distortion of lower symmetry was looked for, except any that an order of spins or orbitals brings, so the crystal may be unstable against one.", "The values with spin–orbit coupling rest on a further run, with no atom moved and the spins started along c. All the others leave it out.", "The hull is built from a list of measured and predicted phases of these elements, in the same method. Most of those were relaxed by a learned potential and then loosely by DFT, which in a few left the potential's cell as it was.", "In our tests the cohesive energies of 22 transition metals missed by 0.4 eV per atom on average, and a compound carries its elements' errors in proportion.", "The states at the Fermi level are averaged over about 0.1 eV.", "A label such as W1 counts that element's sites, in the structure's order.", "The formation energy is relative to bcc V, bcc W and antiferromagnetic bcc Cr.", "Our list of phases has no other structure of this formula, so none was compared.", "r²SCAN puts the magnetic metals Cr, Fe and Co too low in energy beside many of their compounds, so one that has been made can seem unstable, most of all where that element is among its competing phases. In our tests, the formation energies of CoSb, Co₂P, Zr₂Co, HfCo₂, FeGe, FeSi and Cr₃Si lay about 0.1 to 0.2 eV per atom above measured ones, but those of Pt's alloys with Cr or Fe (CrPt₃, FePt, FePt₃ and Fe₃Pt) lay about as far below."], "caution": "Some of these results are doubtful; see the notes after them.", "structure": {"cell": {"a": 6.177, "b": 12.342, "c": 3.096}, "sites": [["V", "4g", 0.2488, 0.1239, 0], ["W", "2b", 0, 0, 0.5], ["W", "4g", 0.2404, 0.378, 0], ["W", "4h", 0.0062, 0.7496, 0.5], ["Cr", "2d", 0, 0.5, 0.5]], "relaxed_in": "r²SCAN", "before_relaxation": {"source": "a calculated one from the Alexandria database", "space_group": "Pbam", "cell": {"a": 6.208, "b": 12.41, "c": 3.116}, "sites": [["V", "4g", 0.2493, 0.1237, 0], ["W", "2b", 0, 0, 0.5], ["W", "4g", 0.2397, 0.3784, 0], ["W", "4h", 0.0063, 0.7499, 0.5], ["Cr", "2d", 0, 0.5, 0.5]]}}, "values": {"formation_energy_eV_per_atom": -0.015, "energy_above_hull_meV_per_atom": 67, "cohesive_energy_eV_per_atom": 6.6, "band_gap_eV": 0.0, "states_at_fermi_level_per_eV_per_atom": 0.37, "unenhanced_sommerfeld_coefficient_mJ_per_K2_per_mol_of_atoms": 0.88, "density_g_per_cm3": 15.1, "volume_Å3_per_atom": 14.75, "magnetic_order": "antiferromagnetic", "kind_of_order_is_decided_in_this_method": true, "net_moment_μB_per_formula_unit": 0.0, "formation_energy_with_spin_orbit_eV_per_atom": -0.006, "band_gap_with_spin_orbit_eV": 0.0, "states_at_fermi_level_with_spin_orbit_per_eV_per_atom": 0.38, "dimensions_of_bonding": 3, "is_polar": false, "nearest_neighbours_Å": {"W–Cr": 2.62, "V–W": 2.66}, "neighbours": {"V": "10 W (6 at 2.66 to 2.71 and 4 at 3.03 to 3.14 Å), 2 Cr at 2.67 Å and 2 V at 3.10 Å", "W1": "4 V at 2.66 Å, 8 W (4 at 2.69, 2 at 3.09 and 2 at 3.10 Å) and 2 Cr at 3.09 Å", "W2": "2 Cr at 2.62 Å, 8 W (6 at 2.68 to 2.71 and 2 at 3.10 Å) and 4 V (1 at 3.03, 1 at 3.04 and 2 at 3.14 Å)", "W3": "4 V (2 at 2.66 and 2 at 2.71 Å), 9 W (4 at 2.68 to 2.71 and 5 at 3.09 to 3.10 Å) and 1 Cr at 3.08 Å", "Cr": "8 W (4 at 2.62, 2 at 3.08 and 2 at 3.09 Å), 4 V at 2.67 Å and 2 Cr at 3.10 Å"}, "lowest_mixture_of_other_formulas": [{"formula": "VW3", "space_group": "Fm-3m", "share_of_atoms": 0.5, "formation_energy_eV_per_atom": -0.092, "structure_is_from": "the Materials Project"}, {"formula": "VW2", "space_group": "I4/mmm", "share_of_atoms": 0.375, "formation_energy_eV_per_atom": -0.096, "structure_is_from": "OQMD"}, {"formula": "Cr", "share_of_atoms": 0.125}], "energy_above_that_mixture_meV_per_atom": 67}, "notes_on_the_results": {"notes": ["DFT often gives a metal weak moments that the real one lacks, so this one's may not be real."]}, "run_times": {"relaxation_and_ground_state": ["The learned potential PET-OMat, first guess at the structure, which DFT may not use (16 atoms): 8 s on 4 vCPUs (AMD EPYC).", "r²SCAN single point, 4 runs (16 atoms): from 29 s (128 k-points, light settings) to 46 s (36 k-points, spin-polarised) on 4 vCPUs (Intel Xeon), summing to 2.4 min.", "r²SCAN single point, 15 runs: from 16 s (16 atoms, 360 k-points) to 3.0 min (32 atoms, 81 k-points, spin-polarised, light settings) on 16 vCPUs (Intel Xeon), summing to 18 min.", "r²SCAN relaxation, 9 runs (16 atoms): from 22 s (360 k-points, 4 steps) to 2.2 min (360 k-points, spin-polarised, 5 steps) on 16 vCPUs (Intel Xeon), summing to 11 min.", "r²SCAN single point, 3 runs (16 atoms, spin-polarised, light settings): from 52 s (128 k-points) to 77 s (162 k-points) on 16 vCPUs (Intel Xeon), summing to 3.1 min.", "r²SCAN single point with band energies (16 atoms, 360 k-points, bands at 269 k-points, spin-polarised): 1.9 min on 16 vCPUs (Intel Xeon).", "r²SCAN single point with density of states (16 atoms, 120 k-points, 960-point k-mesh for the density of states, spin-polarised): 85 s on 16 vCPUs (Intel Xeon).", "r²SCAN+SOC single point with density of states (16 atoms, 120 k-points, 960-point k-mesh for the density of states): 3.5 min on 16 vCPUs (Intel Xeon).", "Together these used 11 vCPU-hours."]}}